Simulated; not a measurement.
{"formula": "Be2TeS", "space_group": "I-42d", "property": "Raman spectrum", "method": {"name": "harmonic modes at Γ, from force constants, Born charges and Raman tensors by perturbation theory in r²SCAN, with Placzek's formula for a powder's areas at 532 nm and 300 K, off resonance", "program": "The DFT code, with our own scripts for the modes, their symmetries and their areas", "known_error": "In our tests on 40 insulators, half of 110 measured Raman lines were met within 1.4%, and nine in ten within 7%; the line of largest area was the one that is measured strongest in 8 of 10 crystals (whose spectra we took from memory), and no efficiency was set against a measured one."}, "notes": ["Strongest means of largest area. Widths aren't calculated, and a narrow line may stand taller.", "Only a few kinds of bond are examined in naming a mode's motion, so it may also stretch others.", "Polar modes are given at their transverse frequencies, with only the Raman area that is scattered within about 15 cm⁻¹ of those. Their longitudinal and oblique waves scatter at other frequencies, and are left out of the lines, the total and the shares.", "The values leave out spin–orbit coupling.", "The remaining notes are on the crystal's structure and ground state.", "The gap in r²SCAN is typically 20 to 30% too narrow, by our tests.", "With spin–orbit coupling a gap in r²SCAN is usually too narrow, so it needn't be nearer the real one than the gap without."], "caution": "Some of these results are doubtful; see the notes after them.", "structure": {"cell": {"a": 5.266, "c": 10.492}, "sites": [["Be", "8d", 0.2965, 0.25, 0.125], ["Te", "4a", 0, 0, 0], ["S", "4b", 0, 0, 0.5]], "relaxed_in": "r²SCAN", "starting_structure": "a calculated one from the Alexandria database"}, "values": {"lines_allowed_by_symmetry": 13, "strongest_line_cm-1": 504, "strongest_line_percent_of_area": 54, "strongest_line_efficiency_1e-9_per_cm_per_sr": 920, "total_efficiency_1e-9_per_cm_per_sr": 1700, "lines": [{"frequency_cm-1": 127, "symmetry": "E", "area_percent_of_strongest": 8, "kinetic_energy_and_motion": "Te 93%"}, {"frequency_cm-1": 147, "symmetry": "B1", "area_percent_of_strongest": 4, "kinetic_energy_and_motion": "Te 96%"}, {"frequency_cm-1": 194, "symmetry": "B2", "area_percent_of_strongest": "<1", "kinetic_energy_and_motion": "S 61%, Te 25%"}, {"frequency_cm-1": 215, "symmetry": "E", "area_percent_of_strongest": 3, "kinetic_energy_and_motion": "S 60%, Te 22%, Be 19%"}, {"frequency_cm-1": 267, "symmetry": "E", "area_percent_of_strongest": 2, "kinetic_energy_and_motion": "S 84%"}, {"frequency_cm-1": 307, "symmetry": "B1", "area_percent_of_strongest": "<1", "kinetic_energy_and_motion": "S 93%"}, {"frequency_cm-1": 432, "symmetry": "E", "area_percent_of_strongest": 15, "kinetic_energy_and_motion": "Be 95%"}, {"frequency_cm-1": 452, "symmetry": "E", "area_percent_of_strongest": 11, "kinetic_energy_and_motion": "Be 82%, S 16%; stretches Be–S"}, {"frequency_cm-1": 474, "symmetry": "B2", "area_percent_of_strongest": 9, "kinetic_energy_and_motion": "Be 96%; stretches Be–S"}, {"frequency_cm-1": 480, "symmetry": "B1", "area_percent_of_strongest": 8, "kinetic_energy_and_motion": "Be 94%; stretches Be–S"}, {"frequency_cm-1": 501, "symmetry": "B2", "area_percent_of_strongest": 11, "kinetic_energy_and_motion": "Be 80%, S 18%; stretches Be–S"}, {"frequency_cm-1": 504, "symmetry": "A1", "area_percent_of_strongest": 100, "kinetic_energy_and_motion": "Be 100%"}, {"frequency_cm-1": 506, "symmetry": "E", "area_percent_of_strongest": 16, "kinetic_energy_and_motion": "Be 80%, S 19%; stretches Be–S"}], "optical_modes_by_where_symmetry_allows_them": {"Raman": "A1 + 3B1", "Raman and infrared": "3B2 + 6E", "neither Raman nor infrared": "2A2"}, "mean_electronic_permittivity": 6.17}, "ground_state": {"method": "r²SCAN", "program": "dft", "energy_above_hull_meV_per_atom": 72, "magnetic_order": "none"}, "notes_on_the_results": {"notes": ["In the vibration at 504 cm⁻¹, with the largest move of an atom taken as 0.1 Å, the first-order changes of length include +0.05 Å for Be–S (2.15 Å long) and −0.06 Å for Be–Te (2.43 Å long).", "With a least direct gap of only 2.62 eV in r²SCAN, the Raman strengths are rough, and in our test a gap of 1.2 eV gave ZnO the wrong strongest line. They grow fast as a gap narrows, so any error in the gap shows in them, and a laser of 2.33 eV that is near the real gap, or above it, gives other strengths, by resonance.", "A separate calculation of its harmonic spectrum, by frozen waves, found no imaginary mode at its own wavevectors."]}, "run_times": {"this_property": ["r²SCAN DFPT Γ-point phonons, permittivity and Born charges with their ground state (8 atoms, 5×5×5 k-mesh, further k-points of its own for the field's response): 18 s on 16 vCPUs (AMD EPYC).", "r²SCAN DFPT Raman tensors and χ⁽²⁾ with their ground state (8 atoms, 5×5×5 k-mesh, 7×7×7 k-mesh for the density and further k-points of its own for the field's response): 43 s on 16 vCPUs (AMD EPYC).", "Together these used 16 vCPU-minutes."]}}